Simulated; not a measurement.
{"formula": "CaPtIn", "space_group": "P-62m", "property": "plasma frequency and Fermi velocity", "method": {"name": "r²SCAN", "program": "The DFT code and BoltzTraP2 26.3.1", "known_error": "In our tests on 28 metals, its plasma frequencies missed the measured ones by 13% in the median and were mostly too high, most of all in the magnets Fe and FeSn, at 1.7 and 2.6 times the measured."}, "notes": ["BoltzTraP2 interpolated the bands from 3840 irreducible k-points. The sums over the Fermi surface are at 300 K, without spin–orbit coupling. The plasma frequency is Drude's, unscreened. All electrons are taken to have one mean free path λ, which isn't calculated. Correlations that make electrons heavier are left out."], "values": {"plasma_frequency_eV": 3.9, "rms_fermi_velocity_1e5_m_per_s": 5.42, "resistivity_times_mean_free_path_1e-16_ohm_m2": 19.2, "lowest_plasma_frequency_eV": 3.79, "highest_plasma_frequency_eV": 4.12, "resistivity_times_mean_free_path_along_best_axis_1e-16_ohm_m2": 18.2, "resistivity_times_mean_free_path_along_worst_axis_1e-16_ohm_m2": 19.7}, "structure": {"cell": {"a": 7.477, "c": 4.137}, "sites": [["Ca", "3f", 0.408, 0, 0], ["Pt", "1a", 0, 0, 0], ["Pt", "2d", "1/3", "2/3", 0.5], ["In", "3g", 0.7448, 0, 0.5]], "relaxed_in": "r²SCAN", "starting_structure": "a calculated one from the Alexandria database"}, "ground_state": {"method": "r²SCAN", "program": "dft", "energy_above_hull_meV_per_atom": 15, "magnetic_order": "none"}, "notes_on_the_results": {"notes": ["The plasma frequency is 3.79 eV in the ab plane and 4.12 along c, with a root mean square of 3.90. On their own k-mesh, these sums have 0.44 states per eV and atom at the Fermi level.", "The resistivity times λ is 19.7 × 10⁻¹⁶ Ω m² in the ab plane and 18.2 along c, with a harmonic mean of 19.2.", "The remaining notes are on the crystal's structure and ground state.", "The crystal lies 15 meV per atom above another structure of this formula, a measured one (COD 1527282) in space group Pnma."]}, "run_times": {"this_property": ["r²SCAN single point with band energies (9 atoms, 270 k-points, bands at 48 k-points): 22 s on 4 vCPUs (AMD EPYC).", "r²SCAN single point with band energies, 12 runs (9 atoms, 270 k-points): from 14 s (bands at 108 k-points) to 68 s (bands at 1,472 k-points) on 16 vCPUs (AMD EPYC), summing to 6.7 min.", "BoltzTraP2, band interpolation and Boltzmann transport, 5 runs (9 atoms, 6 bands): from 6 s (48 irreducible k-points) to 25 s (1,472 irreducible k-points) on 4 vCPUs (AMD EPYC), summing to 60 s.", "BoltzTraP2, band interpolation and Boltzmann transport (9 atoms, 6 bands, 3,840 irreducible k-points): 2.2 min on 32 vCPUs (AMD EPYC).", "Together these used 3.0 vCPU-hours."]}}